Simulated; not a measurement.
{"defect": "interstitial O", "place": "0.3 Å into the monoclinic HfO₂ from interface 1, monoclinic HfO₂(001) under amorphous SiO₂", "stack": "monoclinic HfO₂(001) on amorphous SiO₂", "series": ["interstitial O in a stack of monoclinic HfO₂(001) on amorphous SiO₂, by its depth at interface 1, monoclinic HfO₂(001) under amorphous SiO₂"], "model": "The clean cell has 267 atoms and is 11.5 × 11.6 Å in the plane. It repeats 13 Å of monoclinic HfO₂ and 14 Å of amorphous SiO₂, with no vacuum. The periodic stack has 13 Å of monoclinic HfO₂(001), at its own lattice, and 14 Å of amorphous SiO₂, with two abrupt interfaces and no hydrogen. The glass was melted and quenched between the crystal's faces, with springs to keep the crystal whole, on the learned potential NEP89, and then annealed on the learned potential PET-MAD, while a restraint kept the layers from polarising along the normal. This one was chosen from 8 that r²SCAN relaxed, by their energies, gaps, built-in fields and odd coordinations. r²SCAN aged it by keeping whichever of 377 local disturbances lowered it, and relaxed its atoms and its period. It is one model of many possible local structures.", "method": "Plane-wave PAW DFT in our DFT code, with waves that fade out about a cutoff of 510 eV and end at 561, the one k-point (¼, ¼, ¼) and 0.01 eV of Gaussian smearing. The meta-GGA r²SCAN and the screened hybrid HSE06 each relaxed all the atoms, at a fixed lattice. The learned potential PET-MAD, which knows no charge, relaxed 107 starts near this site and proposed 32 forms. Rough neutral single points, and then the relaxed states' orbitals, suggested which charges could be stable with the Fermi level between about -0.5 and 6.9 eV on HSE06's scale below. No charge past ±4 was tried, nor past ±2 in a cell that differs from the clean one only by an O atom or an added H. r²SCAN relaxed the likeliest forms, and some that were built by rule, with the charge +2, +1, 0, −1 or −2. In each charge that it held, it also relaxed any new form among the lowest two that another learned potential found from those forms and 32 or more distortions. That search had two rounds, whose starts and forms are counted together, repeats included. The second had more and other distortions, and handed up to twice as many forms to r²SCAN. The search also started again from lower forms that other searches of this cell had reached. HSE06 relaxed the lowest of them and further starts, with the charge +2, +1, 0, −1 or −2. Each charge's lowest state was then solved again, in every functional, with a free spin and a search for lower electronic states. A charge counts only if it stays at the defect. Its periodic images are removed by this study's own solution of Komsa and Pasquarello's model, with a Gaussian charge and a fitted dipole between layers of calculated permittivity, lined up at the far atoms. As a check, HSE06 relaxed each state again in a cell of twice the area, without that search. A layer's band edges are calculated apart, in the same functional on a k-mesh, and lined up by the potential at its inner atoms. They are the bulk material's, and lack a thin layer's confinement, though a monolayer's are those of the lone sheet. A crystal's have r²SCAN's shift from spin–orbit coupling, which nothing else has, and a glass's lie in the tails of its bands. No energy has vibrations or temperature.", "known_errors": "Against 10 measured levels of dangling bonds at Si and SiC under SiO₂, HSE06 was 0.58 eV off on average (28% of the gap). That failed our check, as it did no better between like cases than predicting no change. On Si its +1/0 levels were on average 0.31 eV too low (28%), and its 0/−1 levels 0.13 eV too high (12%). On SiC those of a C adatom over a second-layer C, which may not be the measured centre, were 2.01 eV too high (62%). Against 46 measured levels of main-group defects in bulk crystals, placed in the middle of such stacks' channels, HSE06 gave a value for 43, and was 0.13 eV off on average (7% of the gap). That missed our marks, but beat predicting no change between like cases. Against 24 measured levels of transition metals placed likewise, HSE06 was 0.18 eV off on average (13% of the gap). That passed our check. Against 9 measured levels in insulators, which are less surely assigned, HSE06 gave a value for 7, and was 0.54 eV off on average (8% of the insulator's calculated gap), mostly too low. That missed our marks, but beat predicting no change between like cases. Against 36 measured valence offsets at insulators, HSE06 was 0.73 eV off on average (36% of their size), mostly too low. That missed our marks, but beat predicting no change between like cases. HSE06's isotropic hyperfine couplings were a median of 22% from 9 measured ones. That missed our marks, but beat predicting no change between like cases. This stack's HSE06 barrier for holes from monoclinic HfO₂ into amorphous SiO₂, as a mean over its interfaces, is 0.44 eV (43%) under the median of 2 laboratories' measurements. A 4×4 k-mesh moved r²SCAN's formation energies of seven defects by up to 0.03 eV (about 1%) in a stack on Si that is 12 Å wide, and a Si vacancy's by 0.18 eV (about 5%) in one of 11 Å. The search for forms had one round unless the method says two, and it can miss a lower one, above all in a glass. After one round, a harder search put some charge over 0.1 eV lower in r²SCAN in 18 of 70 random defects, by 0.55 eV on average (19% of those formation energies) and up to 1.3. After two, a third round did so in 8 of 50 others, by 0.47 eV on average (23% of those formation energies) and up to 1.0. A state with fewer than two unpaired electrons had our DFT code's light search for lower electronic states, and its standard one lowered none of 180 such states. In 139 defects, VASP's r²SCAN levels on the same structures differed by 0.02 eV on average (0.8% of the first layer's HSE06 gap).", "notes": ["In HSE06's charge −1 and −2 the added atom has displaced one of the stack's own, which leaves O149 as the interstitial. ", "In HSE06's charge +1 and 0 the added atom has pushed one of the stack's own over 2 Å away. The place given is the added atom's, and the trap may lie several Å from it.", "In HSE06's charge −2 the atoms that have moved or rebonded reach nearly or right across the cell, so that form may need its own periodic images. ", "In charge −1 it lies 2.2 Å into the amorphous SiO₂ from interface 1, monoclinic HfO₂(001) under amorphous SiO₂.", "In charge −2 it lies 1.8 Å into the amorphous SiO₂ from interface 1, monoclinic HfO₂(001) under amorphous SiO₂."], "conventions": "Edges, levels and orbitals count from each functional's own valence edge of monoclinic HfO₂, where that layer comes nearest to the defect. A formation energy has the Fermi level there, and exchanges atoms with O₂ molecules. Atoms keep their numbers in the clean stack. The near atoms' places count from the defect's centre, with z across the layers. Each is at its periodic image nearest that, so a bond may cross the cell's edge. An IAO charge is an atom's charge in our DFT code's intrinsic atomic orbitals. A distortion includes any shift of whole layers against each other, which so small a cell can exaggerate.", "band_edges_eV": {"HSE06": {"monoclinic HfO₂": {"valence": 0.0, "conduction": 5.68}, "amorphous SiO₂": {"valence": -0.54, "conduction": 6.93}}, "HISS": {"monoclinic HfO₂": {"valence": 0.0, "conduction": 6.51}, "amorphous SiO₂": {"valence": -0.62, "conduction": 7.92}}, "TASK": {"monoclinic HfO₂": {"valence": 0.0, "conduction": 5.51}, "amorphous SiO₂": {"valence": -0.47, "conduction": 8.03}}, "r²SCAN": {"monoclinic HfO₂": {"valence": 0.0, "conduction": 4.58}, "amorphous SiO₂": {"valence": -0.45, "conduction": 5.92}}, "G₀W₀ from HSE06, in the bulk crystal, on HSE06's scale, with no like correction to the defect's levels": {"known_error": "G₀W₀'s edges aren't shown to be better than the hybrids'. It has no vertex terms or vibrations, its gap of Si is 1.41 eV, or 26% over the 1.12 measured at room temperature, and a start from r²SCAN made seven crystals' gaps 6 to 15% narrower.", "monoclinic HfO₂": {"valence": -0.84, "conduction": 5.76}}}, "lowest held charges as the Fermi level rises through the gap of monoclinic HfO₂": {"HSE06": ["+2", "+1", "0", "−2"], "HISS": ["+2", "+1", "0", "−2"], "TASK": ["+2", "+1", "0", "−1", "−2"], "r²SCAN": ["+2", "+1", "0", "−2"]}, "charge_transition_levels": [{"charges": "+2/+1", "eV": {"HSE06": 0.85, "HISS": 1.35, "TASK": 0.26, "r²SCAN": 0.17}, "against monoclinic HfO₂": {"in the gap": ["HSE06", "HISS", "TASK", "r²SCAN"]}, "in_HSE06": {"both_charges_can_be_the_lowest": true, "mass_weighted_distortion_angstrom_root_u": 15.2, "note": "The two charges differ in their bonds, so the distortion and any relaxation energy include that rebonding, which may have a barrier.", "from the edges of monoclinic HfO₂, eV": {"over_valence": 0.85, "under_conduction": 4.84}, "from the edges of amorphous SiO₂, eV": {"over_valence": 1.39, "under_conduction": 6.08}, "at the fixed atoms of charge +2": {"vertical_level_eV": 3.29, "relaxation_energy_eV": 2.44}, "eV in a cell of twice the area": 0.83}}, {"charges": "+1/0", "eV": {"HSE06": 1.57, "HISS": 2.12, "TASK": 0.87, "r²SCAN": 0.77}, "against monoclinic HfO₂": {"in the gap": ["HSE06", "HISS", "TASK", "r²SCAN"]}, "in_HSE06": {"both_charges_can_be_the_lowest": true, "mass_weighted_distortion_angstrom_root_u": 6.5, "note": "The two charges differ in their bonds, so the distortion and any relaxation energy include that rebonding, which may have a barrier.", "from the edges of monoclinic HfO₂, eV": {"over_valence": 1.57, "under_conduction": 4.11}, "from the edges of amorphous SiO₂, eV": {"over_valence": 2.12, "under_conduction": 5.36}, "at the fixed atoms of charge +1": {"vertical_level_eV": 3.8, "relaxation_energy_eV": 2.22}, "eV in a cell of twice the area": 1.59}}, {"charges": "0/−1", "eV": {"HSE06": 2.36, "HISS": 2.83, "TASK": 1.09, "r²SCAN": 1.56}, "against monoclinic HfO₂": {"in the gap": ["HSE06", "HISS", "TASK", "r²SCAN"]}, "in_HSE06": {"both_charges_can_be_the_lowest": false, "mass_weighted_distortion_angstrom_root_u": 23.8, "note": "The two charges differ in their bonds, so the distortion and any relaxation energy include that rebonding, which may have a barrier.", "from the edges of monoclinic HfO₂, eV": {"over_valence": 2.36, "under_conduction": 3.32}, "from the edges of amorphous SiO₂, eV": {"over_valence": 2.9, "under_conduction": 4.57}, "eV in a cell of twice the area": 2.3}}, {"charges": "0/−2", "eV": {"HSE06": 2.21, "HISS": 2.82, "TASK": 1.52, "r²SCAN": 1.42}, "against monoclinic HfO₂": {"in the gap": ["HSE06", "HISS", "TASK", "r²SCAN"]}, "in_HSE06": {"both_charges_can_be_the_lowest": true, "mass_weighted_distortion_angstrom_root_u": 22.7, "note": "The two charges differ in their bonds, so the distortion and any relaxation energy include that rebonding, which may have a barrier.", "from the edges of monoclinic HfO₂, eV": {"over_valence": 2.21, "under_conduction": 3.47}, "from the edges of amorphous SiO₂, eV": {"over_valence": 2.75, "under_conduction": 4.72}}}, {"charges": "−1/−2", "eV": {"HSE06": 2.06, "HISS": 2.81, "TASK": 1.94, "r²SCAN": 1.28}, "against monoclinic HfO₂": {"in the gap": ["HSE06", "HISS", "TASK", "r²SCAN"]}, "in_HSE06": {"both_charges_can_be_the_lowest": false, "mass_weighted_distortion_angstrom_root_u": 14.1, "note": "The two charges differ in their bonds, so the distortion and any relaxation energy include that rebonding, which may have a barrier.", "from the edges of monoclinic HfO₂, eV": {"over_valence": 2.06, "under_conduction": 3.62}, "from the edges of amorphous SiO₂, eV": {"over_valence": 2.6, "under_conduction": 4.87}, "at the fixed atoms of charge −1": {"vertical_level_eV": 4.6, "relaxation_energy_eV": 2.54}, "at the fixed atoms of charge −2": {"vertical_level_eV": 0.38, "relaxation_energy_eV": 1.68}}}], "U = E(q+1) + E(q−1) − 2E(q), in eV, by q": {"+1": {"HSE06": 0.73, "HISS": 0.77, "TASK": 0.62, "r²SCAN": 0.59}, "0": {"HSE06": 0.79, "HISS": 0.71, "TASK": 0.22, "r²SCAN": 0.79}, "−1": {"HSE06": -0.3, "HISS": -0.02, "TASK": 0.85, "r²SCAN": -0.29}}, "charge_states": [{"charge": "+2", "formation_energy_eV": {"HSE06": -1.62, "HISS": -2.7, "r²SCAN": -0.31}, "in_HSE06": {"net_spin_moment_mu_B": 2, "atoms": [{"atom": "O268", "bonds_angstrom": {"O249": 1.19, "Hf45": 2.479, "Hf46": 2.822}, "bond_angles_degrees": [100.4, 110.7, 137.4], "iao_charge": -0.02}, {"atom": "O249", "bonds_angstrom": {"O268": 1.19}, "iao_charge": 0.13, "iao_charge_in_the_clean_stack": -0.71}, {"atom": "Hf45", "bonds_angstrom": {"O98": 1.995, "O255": 2.074, "O124": 2.093, "O117": 2.143, "O138": 2.185, "O106": 2.335, "O268": 2.479}, "iao_charge": 1.58, "iao_charge_in_the_clean_stack": 1.57}, {"atom": "Hf46", "bonds_angstrom": {"O122": 1.968, "O118": 2.014, "O149": 2.03, "O227": 2.086, "O94": 2.174, "O106": 2.327, "O268": 2.822}, "iao_charge": 1.57, "iao_charge_in_the_clean_stack": 1.56}], "new_bonds_angstrom": {"Hf45–O268": 2.48, "Hf46–O94": 2.17, "Hf46–O268": 2.82, "O249–O268": 1.19}, "broken_bonds_angstrom": {"Hf45–O249": 3.45, "Hf46–O249": 3.43}, "largest_move_of_a_host_atom_angstrom": {"within 5 Å": 1.99, "beyond": 0.27}, "hirshfeld_spins": {"O249": 1.0, "O268": 0.8}, "hyperfine_couplings_MHz": [{"atom": "O249", "isotope": "O-17", "isotropic": -42.6, "principal_values": [-99.1, -88.4, 59.7]}, {"atom": "O268", "isotope": "O-17", "isotropic": -38.2, "principal_values": [-85.5, -70.7, 41.5]}, {"atom": "O241", "isotope": "O-17", "isotropic": -4.6, "principal_values": [-13.7, -0.1, 0.0]}, {"atom": "O197", "isotope": "O-17", "isotropic": -2.6, "principal_values": [-6.6, -0.6, -0.5]}], "localised_orbitals": [{"eV": 2.32, "spin": "down", "filling": 0.0, "share_on_the_near_atoms": 0.95, "largest_shares": {"O249": 0.48, "O268": 0.38}}, {"eV": 2.76, "spin": "down", "filling": 0.0, "share_on_the_near_atoms": 0.98, "largest_shares": {"O249": 0.47, "O268": 0.38}}], "included_correction_for_periodic_images_eV": 0.23, "near_atoms_angstrom": {"O268": [-0.74, -0.13, 0.25], "O249": [-1.79, -0.18, 0.81], "Hf45": [0.65, -1.65, -1.14], "O146": [1.7, -0.16, 1.36], "O106": [0.26, 0.35, -2.28], "O149": [0.93, 2.12, 0.26], "Si161": [1.08, 1.37, 1.67], "Hf46": [-0.48, 2.27, -1.2], "O211": [-0.33, 1.14, 2.45], "O122": [-2.03, 1.11, -1.53], "O138": [-0.48, -2.73, 0.39], "O117": [-1.3, -1.89, -2.0], "O124": [2.58, -1.01, -1.62], "O202": [0.36, -1.26, 3.23], "Si163": [-0.71, -0.06, 3.5], "O255": [1.93, -3.01, -0.23], "O118": [1.16, 2.77, -2.26], "O227": [-1.3, 3.56, 0.21], "O98": [0.99, -2.76, -2.76], "O94": [-1.19, 3.84, -2.52]}}, "change of HSE06's formation energy in a cell of twice the area, eV": 0.01, "higher_forms_without_the_electronic_search": {"r²SCAN": [{"eV_higher": 0.26, "net_spin_moment_mu_B": 0, "new_bonds_angstrom": {"Hf45–O268": 2.32, "Hf46–O94": 2.24, "Hf46–O268": 2.6, "O249–O268": 1.27}, "broken_bonds_angstrom": {"Hf45–O249": 3.14, "Hf46–O249": 3.51}}, {"eV_higher": 0.37, "net_spin_moment_mu_B": 0, "new_bonds_angstrom": {"Hf45–O268": 2.3, "Hf46–O94": 2.19, "Hf47–O268": 2.7, "O249–O268": 1.26}, "broken_bonds_angstrom": {"Hf45–O249": 3.26}}, {"eV_higher": 0.95, "net_spin_moment_mu_B": 0, "new_bonds_angstrom": {"Hf44–O268": 2.15, "Hf49–O268": 2.1, "O124–O255": 1.47, "O191–O268": 1.48}, "broken_bonds_angstrom": {"Hf50–O255": 2.91}}, {"eV_higher": 1.24, "net_spin_moment_mu_B": 2, "new_bonds_angstrom": {"Hf42–O249": 2.24, "Hf45–O268": 2.1, "Hf46–O94": 2.19, "Hf46–O268": 2.18, "Hf47–O249": 2.25, "O106–O268": 1.47}, "broken_bonds_angstrom": {"Hf45–O249": 3.65, "Hf46–O249": 3.73}}]}}, {"charge": "+1", "formation_energy_eV": {"HSE06": -0.78, "HISS": -1.34, "r²SCAN": -0.13}, "in_HSE06": {"net_spin_moment_mu_B": 1, "atoms": [{"atom": "O268", "bonds_angstrom": {"Hf46": 1.925, "Hf45": 1.952}, "bond_angles_degrees": [122.5], "iao_charge": -0.71}, {"atom": "O249", "bonds_angstrom": {"O241": 1.312, "Hf42": 2.201}, "bond_angles_degrees": [72.4], "iao_charge": -0.11, "iao_charge_in_the_clean_stack": -0.71}, {"atom": "O241", "bonds_angstrom": {"O249": 1.312, "Hf42": 2.195, "Hf47": 2.244}, "bond_angles_degrees": [72.9, 105.8, 148.2], "iao_charge": -0.23, "iao_charge_in_the_clean_stack": -0.69}, {"atom": "Hf45", "bonds_angstrom": {"O268": 1.952, "O255": 2.103, "O98": 2.154, "O124": 2.157, "O117": 2.161, "O138": 2.186, "O106": 2.484}, "iao_charge": 1.57, "iao_charge_in_the_clean_stack": 1.57}, {"atom": "Hf46", "bonds_angstrom": {"O268": 1.925, "O122": 2.013, "O118": 2.089, "O149": 2.11, "O227": 2.196, "O106": 2.197}, "iao_charge": 1.56, "iao_charge_in_the_clean_stack": 1.56}], "new_bonds_angstrom": {"Hf42–O249": 2.2, "Hf45–O268": 1.95, "Hf46–O268": 1.93, "O241–O249": 1.31}, "broken_bonds_angstrom": {"Hf45–O249": 4.06, "Hf46–O249": 3.67}, "largest_move_of_a_host_atom_angstrom": {"within 5 Å": 3.08, "beyond": 0.12}, "hirshfeld_spins": {"O249": 0.58, "O241": 0.37}, "hyperfine_couplings_MHz": [{"atom": "O249", "isotope": "O-17", "isotropic": -48.1, "principal_values": [-265.7, 57.8, 63.4]}, {"atom": "O241", "isotope": "O-17", "isotropic": -39.1, "principal_values": [-179.1, 28.2, 33.6]}, {"atom": "O122", "isotope": "O-17", "isotropic": -3.6, "principal_values": [-8.6, -1.1, -0.9]}, {"atom": "O92", "isotope": "O-17", "isotropic": -2.4, "principal_values": [-5.8, -0.8, -0.7]}], "localised_orbitals": [{"eV": -0.29, "spin": "up", "filling": 1.0, "share_on_the_near_atoms": 0.47, "largest_shares": {"O268": 0.21, "O139": 0.07, "O146": 0.05, "O211": 0.05}}], "included_correction_for_periodic_images_eV": 0.05, "near_atoms_angstrom": {"O268": [-0.02, -0.04, 0.01], "Hf46": [-0.26, 1.66, -0.87], "Hf45": [0.57, -1.63, -0.95], "O106": [0.21, 0.27, -2.5], "O146": [2.05, -0.06, 1.56], "Si161": [1.27, 1.4, 1.77], "O211": [-0.23, 1.12, 2.37], "O149": [1.24, 2.33, 0.46], "O122": [-2.07, 1.13, -1.58], "O138": [-0.47, -2.85, 0.54], "O117": [-1.36, -2.0, -1.85], "O249": [-3.04, -0.37, 0.41], "O124": [2.54, -1.02, -1.58], "Si163": [-0.64, -0.11, 3.36], "O202": [0.56, -1.22, 3.3], "O255": [1.93, -3.01, -0.12], "O118": [1.03, 2.69, -2.15], "O227": [-1.28, 3.36, 0.09], "O241": [-3.68, -1.22, -0.35], "Hf47": [-2.46, -3.1, -0.34], "O98": [0.96, -2.74, -2.76], "Hf42": [-4.02, 0.79, -1.18]}}, "change of HSE06's formation energy in a cell of twice the area, eV": -0.01, "higher_forms_without_the_electronic_search": {"HSE06": [{"eV_higher": 0.3, "net_spin_moment_mu_B": 1, "new_bonds_angstrom": {"Hf45–O268": 2.24, "Hf46–O94": 2.35, "Hf46–O268": 2.42, "Hf47–O249": 2.5, "O249–O268": 1.3}, "broken_bonds_angstrom": {"Hf45–O249": 3.03, "Hf46–O249": 3.22}}], "r²SCAN": [{"eV_higher": 0.23, "net_spin_moment_mu_B": 1, "new_bonds_angstrom": {"Hf45–O268": 2.24, "Hf46–O94": 2.33, "Hf46–O268": 2.43, "Hf47–O249": 2.48, "O249–O268": 1.32}, "broken_bonds_angstrom": {"Hf45–O249": 3.05, "Hf46–O249": 3.24}}, {"eV_higher": 0.53, "net_spin_moment_mu_B": 1, "new_bonds_angstrom": {"Hf42–O249": 2.08, "Hf45–O268": 2.05, "Hf46–O94": 2.81, "Hf46–O268": 2.04, "Hf47–O249": 2.17, "O241–O249": 1.5}, "broken_bonds_angstrom": {"Hf45–O249": 3.89, "Hf46–O249": 3.9}}, {"eV_higher": 0.58, "net_spin_moment_mu_B": 1, "new_bonds_angstrom": {"Hf45–O268": 2.22, "Hf46–O94": 2.3, "Hf47–O268": 2.8, "O249–O268": 1.31}, "broken_bonds_angstrom": {"Hf45–O249": 3.24}}, {"eV_higher": 0.9, "net_spin_moment_mu_B": 1, "new_bonds_angstrom": {"Hf45–O146": 2.83, "Hf46–O94": 2.8, "Hf46–O268": 2.27, "O133–Si171": 2.11, "O149–O268": 1.33, "Si161–O249": 1.75, "Si161–O268": 1.81}, "broken_bonds_angstrom": {"Hf44–O149": 3.43, "Hf46–O149": 3.26, "O149–Si161": 2.77}}, {"eV_higher": 1.02, "net_spin_moment_mu_B": 1, "new_bonds_angstrom": {"Hf44–O268": 2.15, "O191–O268": 1.33}}, {"eV_higher": 1.28, "net_spin_moment_mu_B": 1, "new_bonds_angstrom": {"Hf44–O268": 2.14, "Hf46–O268": 2.56, "O191–O268": 1.36}}, {"eV_higher": 2.09, "net_spin_moment_mu_B": 1, "new_bonds_angstrom": {"Hf45–O146": 2.41, "Hf49–O146": 2.3, "O146–O268": 1.45, "Si161–O268": 1.77, "Si184–O268": 1.74}, "broken_bonds_angstrom": {"O146–Si161": 2.81, "O146–Si184": 2.66}}]}}, {"charge": "0", "formation_energy_eV": {"HSE06": 0.8, "HISS": 0.77, "r²SCAN": 0.63}, "in_HSE06": {"net_spin_moment_mu_B": 0, "atoms": [{"atom": "O268", "bonds_angstrom": {"Hf46": 1.926, "Hf45": 1.957}, "bond_angles_degrees": [122.5], "iao_charge": -0.71}, {"atom": "Hf45", "bonds_angstrom": {"O268": 1.957, "O255": 2.116, "O117": 2.163, "O98": 2.165, "O138": 2.177, "O124": 2.183, "O106": 2.441}, "iao_charge": 1.58, "iao_charge_in_the_clean_stack": 1.57}, {"atom": "O249", "bonds_angstrom": {"O241": 1.468, "Hf42": 2.082, "Hf47": 2.17}, "bond_angles_degrees": [67.7, 72.9, 127.9], "iao_charge": -0.37, "iao_charge_in_the_clean_stack": -0.71}, {"atom": "Hf46", "bonds_angstrom": {"O268": 1.926, "O122": 1.997, "O118": 2.08, "O149": 2.128, "O227": 2.175, "O106": 2.223}, "iao_charge": 1.55, "iao_charge_in_the_clean_stack": 1.56}], "new_bonds_angstrom": {"Hf42–O249": 2.08, "Hf45–O268": 1.96, "Hf46–O268": 1.93, "Hf47–O249": 2.17, "O241–O249": 1.47}, "broken_bonds_angstrom": {"Hf45–O249": 3.83, "Hf46–O249": 3.79}, "largest_move_of_a_host_atom_angstrom": {"within 5 Å": 3.09, "beyond": 0.13}, "localised_orbitals": [{"eV": 0.01, "spin": "both", "filling": 1.0, "share_on_the_near_atoms": 0.72, "largest_shares": {"O268": 0.37, "O146": 0.08, "O211": 0.06}}, {"eV": 0.54, "spin": "both", "filling": 1.0, "share_on_the_near_atoms": 0.48, "largest_shares": {"O249": 0.41, "O241": 0.39}}], "included_correction_for_periodic_images_eV": 0.0, "near_atoms_angstrom": {"O268": [0.0, 0.0, 0.0], "Hf46": [-0.26, 1.7, -0.87], "Hf45": [0.56, -1.61, -0.97], "O106": [0.24, 0.27, -2.5], "O146": [2.05, -0.05, 1.57], "Si161": [1.26, 1.4, 1.76], "O211": [-0.24, 1.14, 2.36], "O149": [1.27, 2.35, 0.46], "O138": [-0.53, -2.73, 0.54], "O122": [-2.04, 1.16, -1.61], "O117": [-1.35, -1.97, -1.92], "O249": [-3.0, -0.73, 0.12], "O124": [2.58, -1.04, -1.57], "Si163": [-0.65, -0.1, 3.34], "O202": [0.54, -1.21, 3.3], "O255": [1.9, -3.01, -0.12], "O227": [-1.25, 3.37, 0.11], "O118": [1.05, 2.69, -2.15], "Hf47": [-2.62, -2.83, -0.28], "O98": [0.97, -2.74, -2.77], "Hf42": [-3.95, 0.65, -1.13], "O241": [-4.16, -1.4, -0.48]}}, "change of HSE06's formation energy in a cell of twice the area, eV": 0.0, "higher_forms_without_the_electronic_search": {"HSE06": [{"eV_higher": 0.65, "net_spin_moment_mu_B": 0, "new_bonds_angstrom": {"Hf35–O191": 2.32, "Hf44–O268": 2.07, "Hf49–O268": 2.04, "O124–O191": 1.44, "Si189–O268": 1.9}}, {"eV_higher": 0.74, "net_spin_moment_mu_B": 0, "new_bonds_angstrom": {"Hf44–O268": 2.11, "Si189–O268": 1.91, "O191–O268": 1.42}}], "r²SCAN": [{"eV_higher": 0.58, "net_spin_moment_mu_B": 0, "new_bonds_angstrom": {"Hf35–O191": 2.31, "Hf44–O268": 2.08, "Hf49–O268": 2.04, "O124–O191": 1.49, "Si189–O268": 1.9}}, {"eV_higher": 0.76, "net_spin_moment_mu_B": 0, "new_bonds_angstrom": {"Hf44–O268": 2.12, "Si189–O268": 1.92, "O191–O268": 1.45}}, {"eV_higher": 0.8, "net_spin_moment_mu_B": 0, "new_bonds_angstrom": {"Hf45–O268": 2.07, "Hf46–O268": 2.12, "O249–O268": 1.48}}, {"eV_higher": 1.05, "net_spin_moment_mu_B": 0, "new_bonds_angstrom": {"Hf44–O268": 2.13, "Hf49–O268": 2.06, "O191–O268": 1.48}}, {"eV_higher": 1.13, "net_spin_moment_mu_B": 0, "new_bonds_angstrom": {"Hf35–O268": 2.57, "Hf44–O268": 2.07, "Hf46–O268": 2.37, "O191–O268": 1.46}}, {"eV_higher": 1.29, "net_spin_moment_mu_B": 2, "new_bonds_angstrom": {"Hf44–O268": 2.42, "Hf46–O268": 2.14, "Hf49–O146": 2.07, "O133–Si171": 1.87, "O149–Si152": 1.82, "Si161–O268": 1.63}, "broken_bonds_angstrom": {"Hf44–O149": 4.76, "Hf46–O149": 3.56, "O146–Si161": 4.12}}, {"eV_higher": 1.56, "net_spin_moment_mu_B": 0, "new_bonds_angstrom": {"Hf44–O268": 2.42, "Hf46–O268": 2.22, "O149–O268": 1.52, "Si161–O268": 1.8}, "broken_bonds_angstrom": {"Hf44–O149": 3.48, "Hf46–O149": 3.31}}]}}, {"charge": "−1", "formation_energy_eV": {"HSE06": 3.16, "HISS": 3.6, "r²SCAN": 2.19}, "in_HSE06": {"net_spin_moment_mu_B": 1, "atoms": [{"atom": "O268", "bonds_angstrom": {"Si161": 1.61, "Hf46": 2.176, "Hf44": 2.417}, "bond_angles_degrees": [95.5, 112.7, 151.0], "iao_charge": -0.88}, {"atom": "O149", "bonds_angstrom": {"Si161": 1.649}, "iao_charge": -0.5, "iao_charge_in_the_clean_stack": -0.86}, {"atom": "Hf44", "bonds_angstrom": {"O191": 1.9, "O121": 2.059, "O118": 2.119, "O135": 2.144, "O97": 2.178, "O104": 2.348, "O268": 2.417}, "iao_charge": 1.56, "iao_charge_in_the_clean_stack": 1.54}, {"atom": "Hf46", "bonds_angstrom": {"O249": 1.92, "O122": 2.026, "O118": 2.098, "O268": 2.176, "O227": 2.192, "O106": 2.217}, "iao_charge": 1.57, "iao_charge_in_the_clean_stack": 1.56}, {"atom": "O146", "bonds_angstrom": {"Si184": 1.647, "Si157": 1.836, "Hf49": 2.318}, "bond_angles_degrees": [90.3, 94.4, 157.8], "iao_charge": -0.9, "iao_charge_in_the_clean_stack": -0.93}, {"atom": "Si161", "bonds_angstrom": {"O268": 1.61, "O267": 1.612, "O211": 1.645, "O149": 1.649}, "bond_angles_degrees": [103.5, 107.1, 107.4, 110.1, 110.5, 118.0], "iao_charge": 1.79, "iao_charge_in_the_clean_stack": 1.78}, {"atom": "Si171", "bonds_angstrom": {"O142": 1.564, "O135": 1.624, "O253": 1.633, "O133": 1.654}, "bond_angles_degrees": [94.5, 98.3, 110.5, 111.8, 113.4, 123.4], "iao_charge": 1.78, "iao_charge_in_the_clean_stack": 1.77}, {"atom": "O248", "bonds_angstrom": {"Si189": 1.612, "Hf48": 2.038}, "bond_angles_degrees": [126.6], "iao_charge": -0.89, "iao_charge_in_the_clean_stack": -0.88}], "new_bonds_angstrom": {"Hf44–O268": 2.42, "Hf46–O268": 2.18, "Hf49–O146": 2.32, "O133–Si171": 1.65, "O146–Si157": 1.84, "Si161–O268": 1.61}, "broken_bonds_angstrom": {"Hf44–O149": 4.63, "Hf46–O149": 4.11, "O146–Si161": 4.19, "Si171–O248": 2.55}, "largest_move_of_a_host_atom_angstrom": {"within 5 Å": 2.86, "beyond": 0.4}, "hirshfeld_spins": {"O149": 0.87}, "hyperfine_couplings_MHz": [{"atom": "O149", "isotope": "O-17", "isotropic": -35.7, "principal_values": [-309.4, 100.1, 102.1]}, {"atom": "Si161", "isotope": "Si-29", "isotropic": 42.9, "principal_values": [41.1, 43.1, 44.5]}, {"atom": "O268", "isotope": "O-17", "isotropic": -7.0, "principal_values": [-25.2, 2.0, 2.1]}, {"atom": "O266", "isotope": "O-17", "isotropic": -3.5, "principal_values": [-7.1, -1.8, -1.7]}], "localised_orbitals": [{"eV": 3.47, "spin": "down", "filling": 0.0, "share_on_the_near_atoms": 0.99, "largest_shares": {"O149": 0.84}}], "included_correction_for_periodic_images_eV": 0.06, "near_atoms_angstrom": {"O249": [0.16, -0.04, 0.11], "Hf46": [-0.23, 1.64, -0.75], "Hf45": [0.6, -1.61, -0.96], "O106": [0.24, 0.28, -2.44], "O122": [-2.02, 1.04, -1.47], "O211": [-0.46, 1.43, 2.32], "O138": [-0.53, -2.81, 0.44], "O268": [1.2, 2.6, 0.58], "O117": [-1.32, -1.91, -1.95], "O202": [0.65, -0.99, 2.81], "O146": [2.75, -1.01, 1.06], "Si163": [-0.57, 0.03, 3.15], "O124": [2.55, -1.07, -1.64], "Si161": [0.76, 2.52, 2.13], "O118": [1.0, 2.71, -2.08], "O227": [-1.31, 3.34, 0.11], "O191": [3.32, 1.31, -0.42], "O255": [1.92, -3.08, -0.17], "Si184": [2.23, -1.24, 2.6], "O267": [1.86, 2.05, 3.21], "Hf49": [4.19, -0.39, -0.65], "Si157": [3.13, -2.8, 0.91], "Hf44": [2.86, 3.02, -1.12], "O149": [0.25, 4.03, 2.56], "O97": [3.23, 2.03, -3.03], "O135": [3.06, 4.78, 0.08], "O133": [3.65, -4.47, 0.65], "Si189": [5.54, 1.79, 1.5], "O104": [2.5, 4.93, -2.43], "O121": [4.8, 3.45, -1.68], "Hf48": [-4.91, 3.9, -0.77], "O248": [5.44, 3.24, 0.8], "Si171": [4.3, 5.52, 0.81], "O142": [4.47, 5.14, 2.31], "O253": [5.57, 5.71, -0.21]}}, "change of HSE06's formation energy in a cell of twice the area, eV": -0.06, "higher_forms_without_the_electronic_search": {"HSE06": [{"eV_higher": 0.59, "net_spin_moment_mu_B": 1, "new_bonds_angstrom": {"Hf44–O268": 2.63, "Hf46–O268": 2.08, "Hf49–O146": 2.24, "O133–Si171": 1.89, "O146–Si157": 1.95, "O149–Si152": 1.78, "Si161–O268": 1.6}, "broken_bonds_angstrom": {"Hf44–O149": 4.93, "Hf46–O149": 3.53, "O146–Si161": 4.37}}], "r²SCAN": [{"eV_higher": 0.27, "net_spin_moment_mu_B": 1, "new_bonds_angstrom": {"Hf44–O268": 2.47, "Hf46–O268": 2.11, "Hf49–O146": 2.22, "O133–Si171": 1.97, "O146–Si157": 1.96, "O149–Si152": 1.64, "Si161–O268": 1.62, "Si189–O233": 1.83}, "broken_bonds_angstrom": {"Hf41–O227": 4.13, "Hf44–O149": 4.8, "Hf46–O149": 3.78, "O146–Si161": 4.35, "Si152–O233": 2.94}}, {"eV_higher": 0.36, "net_spin_moment_mu_B": 1, "new_bonds_angstrom": {"Hf44–O268": 2.59, "Hf46–O268": 2.1, "Hf49–O146": 2.23, "O133–Si171": 1.89, "O146–Si157": 1.97, "O149–Si152": 1.79, "Si161–O268": 1.61}, "broken_bonds_angstrom": {"Hf44–O149": 4.92, "Hf46–O149": 3.55, "O146–Si161": 4.38}}]}}, {"charge": "−2", "formation_energy_eV": {"HSE06": 5.22, "HISS": 6.41, "r²SCAN": 3.47}, "in_HSE06": {"net_spin_moment_mu_B": 0, "atoms": [{"atom": "O268", "bonds_angstrom": {"Si161": 1.632, "Hf46": 2.118, "Hf44": 2.399}, "bond_angles_degrees": [100.3, 110.6, 148.0], "iao_charge": -0.88}, {"atom": "Hf41", "bonds_angstrom": {"O265": 2.018, "O130": 2.035, "O105": 2.051, "O145": 2.084, "O94": 2.112, "O116": 2.126}, "iao_charge": 1.55, "iao_charge_in_the_clean_stack": 1.59}, {"atom": "O227", "bonds_angstrom": {"Si152": 1.593, "Hf46": 2.018}, "bond_angles_degrees": [137.7], "iao_charge": -0.88, "iao_charge_in_the_clean_stack": -0.88}, {"atom": "Hf44", "bonds_angstrom": {"O191": 1.881, "O118": 2.128, "O121": 2.14, "O135": 2.143, "O97": 2.171, "O104": 2.321, "O268": 2.399}, "iao_charge": 1.54, "iao_charge_in_the_clean_stack": 1.54}, {"atom": "O149", "bonds_angstrom": {"Si161": 1.642, "Si152": 1.661}, "bond_angles_degrees": [112.4], "iao_charge": -0.92, "iao_charge_in_the_clean_stack": -0.86}, {"atom": "Hf46", "bonds_angstrom": {"O249": 1.898, "O227": 2.018, "O122": 2.054, "O268": 2.118, "O106": 2.221, "O118": 2.232}, "iao_charge": 1.52, "iao_charge_in_the_clean_stack": 1.56}, {"atom": "O146", "bonds_angstrom": {"Si184": 1.627, "Si157": 1.923, "Hf49": 2.226}, "bond_angles_degrees": [90.5, 95.6, 150.2], "iao_charge": -0.9, "iao_charge_in_the_clean_stack": -0.93}, {"atom": "Si161", "bonds_angstrom": {"O267": 1.626, "O268": 1.632, "O211": 1.634, "O149": 1.642}, "bond_angles_degrees": [100.0, 105.3, 107.6, 108.2, 117.6, 118.8], "iao_charge": 1.79, "iao_charge_in_the_clean_stack": 1.78}], "new_bonds_angstrom": {"Hf44–O268": 2.4, "Hf46–O268": 2.12, "Hf49–O146": 2.23, "O133–Si171": 2.0, "O146–Si157": 1.92, "O149–Si152": 1.66, "Si161–O268": 1.63, "Si189–O233": 1.8}, "broken_bonds_angstrom": {"Hf41–O227": 3.88, "Hf44–O149": 4.74, "Hf46–O149": 3.69, "O146–Si161": 4.39, "Si152–O233": 2.92}, "largest_move_of_a_host_atom_angstrom": {"within 5 Å": 2.82, "beyond": 0.65}, "included_correction_for_periodic_images_eV": 0.3, "near_atoms_angstrom": {"O249": [0.17, -0.18, 0.13], "Hf46": [-0.27, 1.47, -0.71], "Hf45": [0.65, -1.71, -0.96], "O106": [0.24, 0.2, -2.46], "O227": [-1.58, 2.07, 0.7], "O122": [-2.07, 1.02, -1.57], "O268": [1.09, 2.59, 0.46], "O138": [-0.52, -2.84, 0.45], "O211": [-0.08, 1.28, 2.63], "O117": [-1.31, -1.95, -1.96], "O146": [2.75, -1.05, 0.93], "O202": [0.75, -1.2, 2.88], "O124": [2.55, -1.19, -1.65], "Si163": [-0.41, -0.14, 3.28], "Si161": [0.62, 2.63, 2.02], "O191": [3.17, 1.19, -0.57], "O118": [0.98, 2.66, -2.13], "Si184": [2.32, -1.14, 2.5], "O255": [1.95, -3.17, -0.1], "Si152": [-1.95, 3.41, 1.47], "Hf44": [2.84, 2.95, -1.14], "Hf49": [4.2, -0.45, -0.64], "O149": [-0.49, 3.84, 2.11], "Si157": [3.23, -2.91, 0.93], "O267": [1.94, 2.71, 2.95], "O97": [3.25, 2.09, -3.09], "O145": [-2.64, 4.31, 0.24], "O94": [-1.28, 4.13, -2.81], "O265": [-1.8, -4.86, 0.37], "O105": [-2.05, -4.43, -2.36], "O135": [3.17, 4.66, 0.11], "O130": [0.34, 5.57, -1.48], "Hf41": [-1.67, 5.45, -1.21], "O104": [2.57, 4.88, -2.4], "O121": [4.92, 3.29, -1.55], "O116": [-3.56, 5.07, -2.11]}}, "higher_forms_without_the_electronic_search": {"HSE06": [{"eV_higher": 0.18, "net_spin_moment_mu_B": 0, "new_bonds_angstrom": {"Hf44–O268": 2.78, "Hf46–O268": 2.05, "Hf49–O146": 2.25, "O133–Si171": 1.93, "O146–Si157": 1.96, "O149–Si152": 1.72, "Si161–O268": 1.61}, "broken_bonds_angstrom": {"Hf44–O149": 5.13, "Hf46–O149": 3.56, "O146–Si161": 4.4}}], "r²SCAN": [{"eV_higher": 0.12, "net_spin_moment_mu_B": 0, "new_bonds_angstrom": {"Hf44–O268": 2.7, "Hf46–O268": 2.06, "Hf49–O146": 2.24, "O133–Si171": 1.93, "O146–Si157": 1.98, "O149–Si152": 1.73, "Si161–O268": 1.62}, "broken_bonds_angstrom": {"Hf44–O149": 5.07, "Hf46–O149": 3.57, "O146–Si161": 4.41}}, {"eV_higher": 0.63, "net_spin_moment_mu_B": 0, "new_bonds_angstrom": {"Hf25–O97": 2.26, "Hf35–O191": 2.22, "Hf38–O191": 2.37, "Hf44–O268": 2.08, "Hf49–O268": 2.09, "Si189–O268": 1.84}, "broken_bonds_angstrom": {"Hf44–O97": 3.27}}, {"eV_higher": 0.78, "net_spin_moment_mu_B": 0, "new_bonds_angstrom": {"Hf25–O97": 2.35, "Hf35–O191": 2.24, "Hf38–O191": 2.62, "Hf44–O268": 2.18, "Hf49–O268": 2.26, "O133–Si171": 2.01, "Si189–O268": 1.68}, "broken_bonds_angstrom": {"Hf44–O97": 3.31, "Si189–O248": 2.85}}, {"eV_higher": 0.95, "net_spin_moment_mu_B": 0, "new_bonds_angstrom": {"Hf35–O191": 2.24, "Hf44–O268": 2.18, "Hf49–O268": 2.1, "Si189–O268": 1.77}}, {"eV_higher": 1.13, "net_spin_moment_mu_B": 0, "new_bonds_angstrom": {"Hf25–O97": 2.29, "Hf35–O191": 2.19, "Hf38–O191": 2.47, "Hf44–O268": 2.22, "Hf46–O233": 2.28, "Hf48–O244": 2.24, "Hf49–O268": 2.06, "O133–Si171": 1.95, "Si189–O268": 1.84}, "broken_bonds_angstrom": {"Hf44–O97": 3.24, "Hf48–O233": 3.81, "Hf49–O244": 3.34}}, {"eV_higher": 1.65, "net_spin_moment_mu_B": 0, "new_bonds_angstrom": {"Hf35–O191": 2.63, "Hf44–O268": 2.29, "Si161–O268": 1.89, "Si189–O268": 1.71}}]}}], "to_add_to_HSE06's_formation_energies_eV": {"with O from monoclinic HfO₂ that is in equilibrium with the element Hf": 5.45}, "agreement_of_the_functionals": {"formation_energies_of_one_sign": "5 of 5"}, "run_times": ["r²SCAN relaxation in our DFT code, 45 runs (267 to 268 atoms): 128 to 1,503 s each on 16 vCPUs (AMD EPYC, Intel Xeon).", "search of the defect's forms with the learned potential PET-MAD, 2 runs (268 atoms): 307 to 943 s each on 16 vCPUs (AMD EPYC, Intel Xeon).", "r²SCAN single point with a search for lower states in our DFT code, 12 runs (267 to 268 atoms): 174 to 822 s each on 32 vCPUs (AMD EPYC).", "r²SCAN rough single points on the proposed forms in our DFT code, 8 runs (268 atoms): 192 to 356 s each on 16 vCPUs (AMD EPYC).", "relaxations with a learned potential, and not DFT, 8 runs (268 atoms): 10 to 18 s each on one shared H100.", "HSE06 relaxation in our DFT code, 7 runs (267 to 268 atoms): 371 to 1,629 s each on 32 vCPUs (AMD EPYC, AMD EPYC 9755, Intel Xeon).", "HSE06 single point with a search for lower states in our DFT code (267 atoms): 61 s on one H200.", "HSE06 single point with a search for lower states in our DFT code, 6 runs (268 atoms): 1,480 to 8,301 s each on 32 vCPUs (AMD EPYC, Intel Xeon).", "r²SCAN relaxation in our DFT code, 6 runs (267 to 268 atoms): 11 to 25 s each on one H100.", "HSE06 relaxation in our DFT code, 10 runs (268 to 535 atoms): 22 to 254 s each on one H100.", "HSE06 single point with a search for lower states in our DFT code, 8 runs (268 atoms): 61 to 249 s each on one H100.", "HISS single point with a search for lower states in our DFT code (268 atoms): 4,335 s on 32 vCPUs (AMD EPYC).", "HISS single point with a search for lower states in our DFT code (267 atoms): 89 s on one H200.", "HISS single point with a search for lower states in our DFT code, 4 runs (268 atoms): 80 to 168 s each on one H100.", "TASK single point with a search for lower states in our DFT code (268 atoms): 964 s on 32 vCPUs (Intel Xeon).", "TASK single point with a search for lower states in our DFT code (267 atoms): 20 s on one H200.", "TASK single point with a search for lower states in our DFT code, 4 runs (268 atoms): 19 to 26 s each on one H100."]}